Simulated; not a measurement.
{"formula": "BiVO4", "space_group": "Cmcm", "property": "band gap under pressure", "method": {"name": "r²SCAN, from cells of slightly less and more volume with the shape and atoms relaxed, at 0 K", "program": "dft", "known_error": "In our tests of r²SCAN on nine mostly stiff crystals without moments, the gap's dE/d ln V was on average 1.0 eV from the measured one and its dE/dP 7 meV per GPa, though a soft crystal's error per GPa can be many times that."}, "notes": ["The slopes leave out spin–orbit coupling, which can change them.", "The remaining notes are on the crystal's structure and ground state.", "With spin–orbit coupling a gap in r²SCAN is usually too narrow, so it needn't be nearer the real one than the gap without."], "structure": {"cell": {"a": 5.887, "b": 8.804, "c": 7.422}, "sites": [["Bi", "4a", 0, 0, 0], ["V", "4c", 0, 0.3647, 0.25], ["O", "8f", 0, 0.2579, 0.0636], ["O", "8g", 0.2492, 0.4749, 0.25]], "relaxed_in": "r²SCAN", "starting_structure": "a calculated one from the Alexandria database"}, "values": {"gap_slope_with_pressure_meV_per_GPa": -39.4, "gap_slope_with_log_volume_eV": 1.98, "least_direct_gap_slope_with_log_volume_eV": 3.26, "hydrostatic_bulk_modulus_GPa": 50.2}, "measured": ["Measured on BiVO4 (C2/c): bulk modulus 150 GPa."], "ground_state": {"method": "r²SCAN", "program": "dft", "energy_above_hull_meV_per_atom": 55, "band_gap_eV": 2.36, "band_gap_with_spin_orbit_eV": 2.15, "magnetic_order": "none"}, "notes_on_the_results": {"notes": ["With 2% less and more volume (steps of 0.02 in ln V), and the shape and atoms relaxed, the pressure changes by +0.97 and −1.03 GPa, which is a bulk modulus of 50.2 GPa. Each 1% of volume changes a by 0.03%, b by 0.81% and c by 0.16%.", "The r²SCAN gap changes by −40 meV when squeezed and by +39 meV when stretched, so dE/d ln V is 1.98 eV and dE/dP is −39.4 meV per GPa.", "The least direct gap changes by −65 meV when squeezed and by +66 meV when stretched, so its dE/d ln V is 3.26 eV and its dE/dP is −65.0 meV per GPa.", "The remaining notes are on the crystal's structure and ground state.", "The crystal lies 55 meV per atom above another structure of this formula, one from the Materials Project in space group I4_1/a.", "Without spin–orbit coupling, a wide gap in r²SCAN of an oxide of Bi is typically within about 10% of the measured edge of absorption."]}, "run_times": {"this_property": ["r²SCAN relaxation in a fixed cell, 8 runs (12 atoms, 245 k-points): from 7 s (1 step) to 16 s (5 steps) on 16 vCPUs, summing to 93 s.", "r²SCAN single point with band energies, 3 runs (12 atoms, 48 k-points, bands at 40 k-points): 11 to 12 s each on 4 vCPUs (AMD EPYC), summing to 35 s.", "Together these used 27 vCPU-minutes."]}}